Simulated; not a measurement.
{"formula": "Ce4ON3", "space_group": "Cmmm", "property": "electric field gradients and quadrupole couplings", "method": {"name": "r²SCAN", "program": "dft", "known_error": "In our tests on 74 crystals, none a known magnet or with a U, 83 quadrupole couplings lay typically 10% from the measured ones, but small ones can be far off, and in four salts with nearly degenerate d orbitals Fe's Mössbauer splittings were mostly 1.6 to 3 times too large."}, "notes": ["The gradients are for atoms at rest. Vzz is the tensor's principal value of largest size. A coupling is the size of eQVzz/h, for the isotope's tabulated quadrupole moment Q (Stone, IAEA, INDC(NDS)-0833, 2021). A site's number counts its element's sites in the structure's order.", "Spin–orbit coupling is left out, which can move the gradients at and beside Ce. In our tests it moved some heavy elements' by next to nothing, and Bi's in Bi₂Se₃ by over half.", "The gradients are those of the magnetic state, whose order, uneven filling of the orbitals or slight distortion can give a site a gradient or an asymmetry that the structure's symmetry forbids. Where it makes a site's atoms differ, the largest is given. An NQR line leaves out the hyperfine field of that order, which would split it.", "The remaining notes are on the crystal's structure and ground state.", "r²SCAN leaves the 4f electron of trivalent Ce at the Fermi level, which can make an insulator a metal. A partly filled 4f shell has several states in r²SCAN, and a calculation can end in one that is up to 0.1 eV per atom above the lowest.", "r²SCAN can give a metal moments that are too large, or that the real one lacks, and can choose the wrong order."], "caution": "Some of these results are doubtful; see the notes after them.", "values": {"sites": {"Ce1": {"Vzz_1e21_V_per_m2": null}, "Ce2": {"Vzz_1e21_V_per_m2": null}, "O": {"Vzz_1e21_V_per_m2": 0.26, "asymmetry": 0.95, "isotope": "17O", "quadrupole_coupling_size_MHz": 0.161, "highest_NQR_line_MHz": 0.043}, "N1": {"Vzz_1e21_V_per_m2": 0.21, "asymmetry": 0.87, "Vzz_axis": "at 78° to its shortest bond (to Ce)", "isotope": "14N", "quadrupole_coupling_size_MHz": 0.102, "highest_NQR_line_MHz": 0.099}, "N2": {"Vzz_1e21_V_per_m2": -0.13, "asymmetry": 0.81, "Vzz_axis": "at 17° to its shortest bond (to Ce)", "isotope": "14N", "quadrupole_coupling_size_MHz": 0.066, "highest_NQR_line_MHz": 0.062}}}, "structure": {"cell": {"a": 7.179, "b": 10.13, "c": 3.59}, "sites": [["Ce", "4g", 0.2468, 0, 0], ["Ce", "4j", 0, 0.2486, 0.5], ["O", "2c", 0.5, 0, 0.5], ["N", "2d", 0, 0, 0.5], ["N", "4e", 0.25, 0.25, 0]], "relaxed_in": "r²SCAN", "starting_structure": "a calculated one from the Alexandria database"}, "ground_state": {"method": "r²SCAN", "program": "dft", "energy_above_hull_meV_per_atom": 0, "magnetic_order": "antiferromagnetic"}, "notes_on_the_results": {"notes": ["In 10²¹ V/m², Vzz comes out as −7.76 (asymmetry 0.12) at Ce1 and +7.01 (asymmetry 0.12) at Ce2. That isn't given as a value, since the f shell may be partly filled, and this calculation can't be relied on for which of its orbitals are filled.", "By Löwdin's projections, N1's p orbital along the axis of Vzz holds 1.36 electrons, and the two across it 1.36 each on average; N2's p orbital along the axis of Vzz holds 1.36 electrons, and the two across it 1.36 each on average. These counts move charge from anions to cations, so they compare only between sites with like neighbours, and to about 0.03 electron. In our tests an imbalance of under 0.2 electron followed the gradient poorly.", "At O, a coarser mesh of k-points may change the gradient by up to a quarter, or by 0.04 × 10²¹ V/m² where it is small.", "Where the asymmetry is near 1, Vzz's sign and axis say little."]}, "run_times": {"this_property": ["r²SCAN single point with electric field gradients, 2 runs (16 atoms, spin-polarised): 81 s (7×7×7 k-mesh) and 4.2 min (9×9×9 k-mesh) on 16 vCPUs (Intel Xeon).", "r²SCAN single point (16 atoms, 7×7×7 k-mesh, spin-polarised): 2.4 min on 16 vCPUs (Intel Xeon).", "Together these used 2.1 vCPU-hours."]}}